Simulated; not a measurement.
{"formula": "Rb2CdPuO6", "space_group": "Fm-3m", "property": "optical response and colour of a metal", "method": {"name": "r²SCAN", "program": "dft", "known_error": "In our tests on 21 metals, its reflectance near 633 nm missed the measured one by 4 percentage points in the median, but by 19 to 28 in copper, TiN and AuAl₂, and in an earlier test by 38 in VN."}, "notes": ["The spectrum is that of independent particles, without local fields or spin–orbit coupling. The free electrons' damping isn't calculated, but taken as 0.1 eV. The transitions between bands are smeared by 0.1 eV, and their lifetimes, which would smooth peaks and dips, are left out.", "A reflectance is a flat surface's at normal incidence, and the colour is that of its mirror reflection in daylight. They and ε are means over polarisations. The film is free-standing and has that mean ε, and the sunlight is AM1.5G. The sphere is far smaller than the wavelength, and a value for a range is a mean over photon energy.", "These are the figures of the magnetic order that is given, and can change much with that order. The plasma energy and colour can be far off if the moments are false. Correlation, which makes the electrons of a narrow f band heavier, is left out, so the real plasma energies are probably lower. r²SCAN misplaces the f levels of Pu, so the transitions from or to them are unreliable.", "The lowest plasmon is taken as the first energy at which ε₁ rises through zero with an ε₂ under 2, or under 5 if that zero is sharp. The strongest peak of energy loss can lie far higher.", "The remaining notes are on the crystal's structure and ground state.", "A partly filled 5f shell has several states in r²SCAN, and a calculation can end in one that is up to 0.1 eV per atom above the lowest, with another gap and another ranking of the magnetic orders.", "r²SCAN can give a metal moments that are too large, or that the real one lacks, and can choose the wrong order."], "caution": "The crystal's structure or ground state is in some doubt; see the notes after the results.", "structure": {"cell": {"a": 8.511}, "sites": [["Rb", "8c", 0.25, 0.25, 0.25], ["Cd", "4a", 0, 0, 0], ["Pu", "4b", 0.5, 0.5, 0.5], ["O", "24e", 0.2682, 0, 0]], "relaxed_in": "r²SCAN", "starting_structure": "a calculated one from the Alexandria database"}, "values": {"unscreened_plasma_energy_of_free_electrons_eV": 1.93, "lowest_plasmon_eV": 1.12, "interband_onset_eV": null, "width_of_clear_window_above_plasmon_eV": 1.11, "reflectance_percent": {"450 nm": 30, "550 nm": 20, "633 nm": 16, "650 nm": 15}, "permittivity_at_633_nm": {"ε1": 5.3, "ε2": 0.4}, "interband_ε2": {"0.5 eV": 5.1, "0.75 eV": 6.5, "1 eV": 1.1, "1.25 eV": 0.08, "1.5 eV": 0.31, "2 eV": 0.44, "3 eV": 5.8, "5 eV": 8.0}, "colour_CIELAB": {"L*": 52, "a*": 0, "b*": -16, "C*": 16}, "sunlight_absorbed_by_an_opaque_piece_percent": 77, "daylight_through_a_10_nm_film_percent": 80, "absorption_of_a_small_sphere_in_water_um2_per_um3": {"400 to 700 nm": 11, "700 to 1350 nm": 7.8}, "mean_interband_ε2_from_800_to_2500_nm": 2.6}, "ground_state": {"method": "r²SCAN", "program": "dft", "energy_above_hull_meV_per_atom": 64, "magnetic_order": "ferromagnetic"}, "notes_on_the_results": {"notes": ["With the transitions between bands, the lowest plasmon lies at 1.12 eV, where the mean ε₁ rises through zero and ε₂, with the free electrons' part, is 0.38.", "Up to 8 eV, the mean ε₂ of the transitions between bands has local peaks of 8.8 at 2.8 eV, 5.6 at 4.3 eV and 8.1 at 5.0 eV. It is already over 1 at 0.3 eV, the lowest energy that is looked at, so no onset is given. But it falls under 1 higher up. Counting only energies below 5 eV, it stays there longest from 1.01 eV, and that stretch ends at 2.24 eV. It stays under 1 from the plasmon up to 2.24 eV, which is a clear window of 1.11 eV.", "Between 0.5 and 5 eV, a small sphere of it in water absorbs with its most prominent peak at 0.99 eV, where its cross-section for each volume is 52 μm² per μm³ and ε is −2.8 + 1.7i. The sphere's plasmon needs ε₁ near −3.5 and a small ε₂.", "The remaining notes are on the crystal's structure and ground state.", "The ground state's moments on plutonium are the spins alone, without the orbital moments that spin–orbit coupling brings. The real moments on plutonium, and their order, may be quite different, or they may vanish.", "r²SCAN puts the filled 5f levels of plutonium too high and the empty ones too low, which can close a gap, and then makes its magnetic order unreliable. Such salts are usually insulators, so the real crystal may well have a gap."]}, "run_times": {"this_property": ["r²SCAN single point with independent-particle optics (10 atoms, 8×8×8 k-mesh, 59 empty bands, k·p interpolation between the k-points, spin-polarised): 23 min on 4 vCPUs (Intel Xeon)."]}}